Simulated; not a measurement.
{"formula": "GdNi2O4", "space_group": "C2/c", "property": "altermagnetism and spin splitting", "method": {"name": "r²SCAN+U (U = 2.4 eV on Ni)", "program": "dft", "known_error": "Its classing of a given order agreed with a second analysis for all 137 antiferromagnets in our tests, and r²SCAN overstated the largest splitting by 40% in the one metal that we set against photoemission (Yang et al., arXiv:2405.12575)."}, "notes": ["These values belong to the calculated collinear order, which may well not be the real one, and another order would have others.", "The remaining notes are on the crystal's structure and ground state.", "In our tests on oxides, the gap in r²SCAN with a U missed measured ones by 0.5 eV on average, and was about as often too wide as too narrow.", "r²SCAN+U can choose the wrong magnetic order, or give one to a crystal that really has none.", "With a U, an order of the d orbitals can distort a crystal far more than it really does."], "structure": {"cell": {"a": 7.392, "b": 9.71, "c": 5.692, "beta": 130.28}, "sites": [["Gd", "4e", 0, 0.372, 0.25], ["Ni", "4a", 0, 0, 0], ["Ni", "4c", 0.25, 0.25, 0], ["O", "8f", 0.109, 0.1813, 0.5893], ["O", "8f", 0.2043, 0.4356, 0.7901]], "relaxed_in": "r²SCAN+U (U = 2.4 eV on Ni)", "starting_structure": "a guess, made by putting other elements into another crystal's structure, and relaxing or resizing it with learned potentials"}, "values": {"is_altermagnet": true, "largest_spin_moment_within_a_sphere_μB": 6.87, "wave_type": "d", "mean_splitting_in_the_top_1_eV_of_filled_states_eV": 0.05, "mean_splitting_in_the_bottom_1_eV_of_empty_states_eV": 0.035, "largest_splitting_in_those_filled_states_eV": 0.273, "is_clearly_below_other_sorts_of_order": null, "best_other_order_less_best_altermagnet_meV_per_magnetic_atom": 3.8}, "ground_state": {"method": "r²SCAN+U", "program": "dft", "energy_above_hull_meV_per_atom": 118, "magnetic_order": "antiferromagnetic"}, "notes_on_the_results": {"notes": ["In the calculated order, Ni spins are opposed in all of the Ni1–Ni1 pairs at 2.85 Å and in all of the Ni2–Ni2 pairs at 2.86 Å. In the calculated order, Gd spins are opposed in all of the Gd–Gd pairs at 3.71 Å and in all at 3.78 Å. An element's sites are numbered as they come in the structure. The real crystal's pattern can be another.", "It is an altermagnet, of d-wave type. No translation or inversion takes one spin's atoms to the other's, but a glide reflection does. So the two spins' bands are split, with a sign that changes across two surfaces through Γ. Of the orders that were searched, the best that isn't an altermagnet lies 3.8 meV per Gd or Ni atom higher. That compares the best order of each sort on the structure and k-points of the search's rougher runs, and so leaves out what each gains by relaxing. An order that alternates from cell to cell is no altermagnet. For each of the 5 distinct ways to double the cell, the one that is most like this order was also run, with no atom moved from this order's own relaxed structure. The lowest of those, which alternates across the (001) planes, lies 4.3 meV per Gd or Ni atom higher. The energy that is given for the best other order counts the lowest of the doubled cells too.", "The splittings leave out spin–orbit coupling, and are between each band and the same band of the other spin at its k-point. A mean splitting is over a mesh of 1,009 k-points that is skewed to keep off the planes where symmetry allows no splitting. The largest splitting found in the top 1 eV of the filled states is 0.27 eV, between −0.82 and −0.54 eV from the valence top, at the zone-boundary point k = (0.5, 0.5, −0.5). Bands are paired in order of energy, which understates a splitting where they cross. Here k is in the reciprocal axes of the conventional cell.", "Its class and wave type belong to the distorted crystal, and can be others in space group I4_1/a, with which the relaxation began.", "The remaining notes are on the crystal's structure and ground state.", "The crystal's relaxation began in space group I4_1/a with 14 atoms in the primitive cell, and didn't keep that symmetry."]}, "run_times": {"this_property": ["r²SCAN+U single point with band energies (14 atoms, 288 k-points, bands at 504 k-points, spin-polarised): 1.7 min on 16 vCPUs (AMD EPYC).", "r²SCAN+U single point, 6 runs (spin-polarised): from 23 s (14 atoms, 128 k-points) to 46 s (28 atoms, 64 k-points) on 16 vCPUs (AMD EPYC), summing to 3.5 min.", "Together these used 83 vCPU-minutes."]}}